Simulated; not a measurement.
{"formula": "K3VS4", "space_group": "Pnma", "property": "electronic permittivity and Born charges", "method": {"name": "HSE06 perturbation theory, with the ions held, on the structure from r²SCAN+rVV10", "program": "dft", "known_error": "In our tests of HSE06 on 19 crystals without moments, the electronic permittivity was typically 2% from the measured one, and at worst 35% too low."}, "notes": ["The indices and the reflectance, at normal incidence, hold well below the gap and above the vibrations, and the polarisability is by Clausius and Mossotti's relation. A single permittivity is a mean over directions, and the single index and the reflectance follow from the mean electronic permittivity. The principal indices are listed lowest first, and the birefringence is their spread.", "Tensors have x along a and y in the plane of a and b, and a Born tensor is that of the atom at its site's listed position, with a row for each direction of the field. An element's sites are numbered in the structure's order.", "The structure's stability wasn't tested in HSE06.", "The remaining notes are on the crystal's structure and ground state.", "The gap in r²SCAN+rVV10 is typically 20 to 30% too narrow, by our tests."], "structure": {"cell": {"a": 9.075, "b": 10.456, "c": 9.077}, "sites": [["K", "4c", 0.1398, 0.25, 0.0886], ["K", "8d", 0.0507, 0.5437, 0.2924], ["V", "4c", 0.2163, 0.25, 0.5165], ["S", "4c", -0.0024, 0.25, 0.4232], ["S", "4c", 0.199, 0.25, 0.752], ["S", "8d", 0.1692, 0.5805, 0.9494]], "relaxed_in": "r²SCAN+rVV10", "starting_structure": "a measured one from the Crystallography Open Database"}, "values": {"electronic_permittivity": 3.85, "refractive_index": 1.96, "principal_refractive_indices": [1.943, 1.952, 1.989], "birefringence": 0.046, "reflectance_below_the_gap": 0.105, "electronic_polarisability_Å3_per_formula_unit": 25.0, "electronic_permittivity_tensor": [[3.81, 0, 0], [0, 3.96, 0], [0, 0, 3.77]], "born_charges_e": [{"site": "K1", "mean": 1.38, "tensor": [[1.5, 0, 0.03], [0, 1.11, 0], [-0.08, 0, 1.54]]}, {"site": "K2", "mean": 1.14, "tensor": [[1.1, -0.28, -0.08], [-0.05, 1.26, -0.07], [-0.18, -0.1, 1.05]]}, {"site": "V", "mean": 2.57, "tensor": [[2.41, 0, 0.11], [0, 2.81, 0], [-0.2, 0, 2.48]]}, {"site": "S1", "mean": -1.52, "tensor": [[-2.69, 0, -0.83], [0, -0.77, 0], [-0.56, 0, -1.11]]}, {"site": "S2", "mean": -1.55, "tensor": [[-0.78, 0, 0.1], [0, -0.75, 0], [0.16, 0, -3.12]]}, {"site": "S3", "mean": -1.57, "tensor": [[-1.32, -0.79, -0.33], [-1.1, -2.47, -0.61], [-0.36, -0.74, -0.94]]}]}, "ground_state": {"method": "r²SCAN+rVV10", "program": "dft", "energy_above_hull_meV_per_atom": 0, "magnetic_order": "none"}, "run_times": {"this_property": ["HSE06 single point (32 atoms, 8 k-points): 41 s on 16 vCPUs (Intel Xeon).", "HSE06 DFPT permittivity and Born charges with their ground state (32 atoms, 8 k-points, further k-points of its own for the field's response): 2.6 min on 32 vCPUs (Intel Xeon).", "Together these used 94 vCPU-minutes."]}}